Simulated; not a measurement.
{"subject": "Diffusion of one W adatom on Cu(111) with Si in a quarter of its top layer", "series": ["Adatoms on Cu(111) with Si in a quarter of its top layer, in which the adatom changes", "W adatoms on Cu(111), with a solute in a quarter of its top layer, in which the solute changes"], "substrate": "The cell has Cu₆₀Si₄ and one adatom, in 10.07 × 10.07 Å at 60°, and is 21.7 Å high. It was cut from the fcc crystal (a = 3.561 Å in r²SCAN+rVV10), with close-packed rows along x, and its lowest 32 atoms are held. The added element's arrangement is a chosen model, p(2×2), and wasn't compared with others, such as mixed, clustered or misfitted ones. The clean slab was relaxed in each semilocal method, also from one random shake, which found nothing lower by over 0.02 eV. No other reconstruction was tried, whatever the real face does.", "method": {"r²SCAN+rVV10": "Plane-wave PAW in the DFT code, with a cutoff of 450 eV (the middle of a smooth one), 3 × 3 k-points centred on Γ, Gaussian smearing of 0.15 eV extrapolated to zero, and a dipole correction. Spin is collinear, with a free moment. Each site and saddle is converged to 0.03 eV/Å on DFT's own forces, and each saddle's DFT curvature along its path is negative or nearly zero, unless a doubt says otherwise. Forces had an SCF tolerance of 1e-6 eV an atom, which is looser than the default. Each energy had the default, and the program's search for lower electronic states.", "PBEsol": "Converged in the same way at its own lattice constant (+0.1%), with a cutoff of 420 eV. Its points began at r²SCAN+rVV10's, and it had no search of its own for other sites or paths.", "RPBE": "Converged in the same way at its own lattice constant (+3.2%), with a cutoff of 420 eV. Its points began at r²SCAN+rVV10's, and it had no search of its own for other sites or paths.", "search": "The learned potential PET-MAD-S v1.6.0 and then PET-OMat-S v1.0.0, corrected to this case's 33 r²SCAN+rVV10 points, proposed the structures. From 10 unlike places it found 2 sites and traced 4 paths between sites, and 6 exchanges with one surface atom, of which DFT followed the lowest if it came within about 0.6 eV of the hops. Every energy here is DFT's, but which sites a saddle joins, and the stability of each point in other directions, rest on that corrected potential.", "left_out": "The energies have no zero-point or thermal part, and no spin–orbit coupling. The cell is neutral, and the surface has no defects but those named."}, "known_errors": ["No measurement on a strained, capped, alloyed or partly covered metal was compared. Against 87 measured barriers on flat faces, mostly of metals, r²SCAN+rVV10's median error is 26% (0.08 eV), more often too high than too low, which misses our mark of 20%. Between cases that share an adatom or a substrate and differ by over 0.1 eV, it has the right order in 169 of 186 pairs, with a mean error of 47% of the mean difference. The measurements have errors too, and those of different laboratories sometimes differ severalfold. On the 67 that all three have, the median errors are 25% in r²SCAN+rVV10, 26% in PBEsol and 19% in RPBE.", "Against 26 measured adsorption energies of metal atoms, nearly all on metals, r²SCAN+rVV10's median error is 26% (0.53 eV; always guessing the measured median gives 15%), and it binds too strongly in 21. That misses our mark of 10%.", "A harder search from other starts, begun on another potential, was made for 24 random cases of this sort. It changed none of 31 barriers by over 0.03 eV, and 2 more had a value in only one of the searches. Rearranged structures are only met by chance, and it met one over 0.1 eV below the usual search's lowest in 1 of those cases. In one its lowest site was 1.6 eV (20%) higher.", "In 15 random cases on flat metals, two more layers with a finer k-mesh and more vacuum changed barriers by a mean of 0.01 eV (2% of their mean size) and at most 0.03 eV, and adsorption energies by a mean of 0.04 eV (1% or less of their mean size) and at most 0.14 eV. In 1 case the larger cell gave no barrier. In one more the two cells' lowest sites were unlike structures, 2.8 eV apart.", "In 11 random cases on flat metals, a wider cell changed barriers by a mean of 0.01 eV (3% of their mean size) and at most 0.07 eV, and adsorption energies by a mean of 0.04 eV (1% of their mean size) and at most 0.11 eV. In one more the two cells' lowest sites were unlike structures, 1.1 eV apart."], "meanings": "An adsorption energy is from the clean slab and the free atom, and is negative where the atom binds. A barrier for hopping is the highest saddle on the lowest route that was found from the adatom's lowest site to a copy of it, less that site's energy. A structure counts as rearranged, and not as a site, if an atom of the slab has left its place, or if the adatom lies over 2 Å below where it would touch the slab from above (by covalent radii). In an exchange the adatom takes a surface atom's place, and that atom becomes the adatom. Its barrier also counts from the lowest site.", "energies_eV": {"barrier for hopping, in the easiest direction": {"r²SCAN+rVV10": 0.681, "PBEsol": 1.137, "RPBE": 1.074}, "barrier for exchange with a surface atom": {"r²SCAN+rVV10": 0.543, "PBEsol": 0.703, "RPBE": 0.487}, "adsorption energy": {"r²SCAN+rVV10": -3.383, "PBEsol": -4.314, "RPBE": -3.315}, "energy after an exchange, from the adatom's lowest site": {"r²SCAN+rVV10": -2.184}}, "agreement_between_methods": ["The barrier for hopping spans 0.456 eV among these 3 methods, or 47% of their mean size.", "The adsorption energy spans 0.999 eV among these 3 methods, or 27% of their mean size.", "Of the easiest hop and exchange, exchange is lower in r²SCAN+rVV10, PBEsol and RPBE.", "They agree on the sign of each energy that more than one of them gives."], "rates_per_second": {"about": "At 25, 100, 250 and 400 °C, for crossing one copy of that saddle from the site that its barrier counts from, by transition-state theory with no tunnelling or recrossing. Every method takes r²SCAN+rVV10's prefactors, which treat the adatom alone, on a held slab, as a quantum harmonic oscillator. The prefactors haven't been checked against measurements, and an error of 0.1 eV in a barrier changes a rate 49-fold at 25 °C and 5.6-fold at 400 °C.", "hopping, in the easiest direction": {"prefactor": "6.3e12, 6.2e12, 6.2e12, 6.2e12 (from vibrations of 1.9, 3.0 and 4.4 THz at the site, and 1.3 and 3.2 THz across the saddle)", "r²SCAN+rVV10": "1.9e1, 4.0e3, 1.7e6, 4.9e7", "PBEsol": "3.8e-7, 2.7e-3, 6.9e1, 1.9e4", "RPBE": "4.4e-6, 1.9e-2, 2.8e2, 5.6e4", "fastest_over_slowest": "5.1e7, 1.4e6, 2.5e4, 2.6e3"}, "exchange with a surface atom": {"prefactor": "6.3e12, 6.2e12, 6.2e12, 6.2e12 (assumed to be that for hopping in the easiest direction, so these rates may be tenfold off or more)", "r²SCAN+rVV10": "4.2e3, 2.9e5, 3.6e7, 5.3e8", "PBEsol": "8.2e0, 2.0e3, 1.0e6, 3.4e7", "RPBE": "3.7e4, 1.7e6, 1.3e8, 1.4e9", "fastest_over_slowest": "4.5e3, 8.3e2, 1.2e2, 41"}}, "routes_in_r²SCAN+rVV10": {"barrier for hopping, in the easiest direction": "Routes of this height span the whole plane. On the corrected potential one of them has 6 moves, of 0.5, 1.2, 0.6, 0.5, 2.8 and 0.6 Å, and advances by (2.5, 4.4) Å.", "barrier for exchange with a surface atom": "On the corrected potential the Si atom that is pushed out ends 2.4 Å from where the adatom was."}, "sites_and_saddles_in_r²SCAN+rVV10": {"lowest site": {"place": "0.5 Å from an hcp hollow (above an atom of the second layer)", "nearest_neighbours_A": "1 Si at 2.28, 2 Cu at 2.45, 1 Cu at 2.92, 1 Cu at 2.93", "height_over_the_clean_slab's_outermost_atom_A": 1.56, "most_displaced_atom_of_the_slab": "Si, by 0.50 Å", "adatom's_Bader_charge_e": -0.18, "adatom's_Hirshfeld_moment_muB": 1.93, "cell's_moment_muB": 1.76, "change_in_the_work_function_eV": -0.55, "atoms_around_the_adatom_A": "W 0.00 0.00 0.00; Si -1.20 0.70 -1.81; Cu 0.56 -1.85 -1.50; Cu 1.88 0.45 -1.50; Cu -1.97 -1.60 -1.44; Cu 0.41 2.51 -1.45; Cu 0.40 -0.23 -3.57; Cu 3.03 -1.74 -1.54; Cu -3.49 0.50 -1.53; Cu -2.17 2.78 -1.54"}, "saddle of the hop": {"energy_over_the_lowest_site_eV": 0.681, "place": "an hcp hollow (above an atom of the second layer)", "nearest_neighbours_A": "1 Cu at 2.52, 2 Cu at 2.56", "height_over_the_clean_slab's_outermost_atom_A": 2.05, "most_displaced_atom_of_the_slab": "Cu, by 0.06 Å", "adatom's_Bader_charge_e": 0.29, "adatom's_Hirshfeld_moment_muB": 4.01, "cell's_moment_muB": 3.97, "change_in_the_work_function_eV": -0.66, "adatom's_rough_share_of_the_motion_along_the_path": 0.83, "atoms_around_the_adatom_A": "W 0.00 0.00 0.00; Cu 0.00 -1.42 -2.09; Cu -1.28 0.83 -2.05; Cu 1.28 0.83 -2.05; Si -2.53 -1.38 -2.06; Si 2.53 -1.38 -2.06; Si 0.00 3.01 -2.07; Cu 0.00 0.08 -4.16"}, "saddle of the exchange": {"energy_over_the_lowest_site_eV": 0.543, "nearest_neighbours_A": "1 Si at 2.29, 1 Cu at 2.40, 1 Cu at 2.41, 1 Cu at 2.66, 1 Cu at 2.67", "height_over_the_clean_slab's_outermost_atom_A": 1.28, "most_displaced_atom_of_the_slab": "Si, by 1.95 Å, with its neighbours 1 Cu at 2.26, 1 Cu at 2.27, 1 W at 2.29 Å", "adatom's_Bader_charge_e": 0.04, "adatom's_Hirshfeld_moment_muB": 1.53, "cell's_moment_muB": 1.73, "change_in_the_work_function_eV": -0.14, "adatom's_rough_share_of_the_motion_along_the_path": 0.48, "atoms_around_the_adatom_A": "W 0.00 0.00 0.00; Si 1.96 1.18 0.19; Cu -0.48 -1.90 -1.39; Cu -1.90 0.56 -1.38; Cu -0.23 2.38 -1.17; Cu 1.94 -1.39 -1.18; Cu -0.37 -0.20 -3.26; Cu -2.96 -1.69 -1.27; Cu 3.51 0.55 -1.34; Cu 2.23 2.80 -1.35; Cu 2.14 -0.17 -3.36; Cu 0.91 1.96 -3.36; Cu 0.98 -3.81 -1.26; Cu -2.81 2.78 -1.26"}, "end of the exchange": {"energy_over_the_lowest_site_eV": -2.184, "nearest_neighbours_A": "1 Si at 2.35, 1 Cu at 2.52, 2 Cu at 2.53, 2 Cu at 2.56, 2 Cu at 2.57, 2 Cu at 2.64", "height_over_the_clean_slab's_outermost_atom_A": -0.08, "most_displaced_atom_of_the_slab": "Si, by 2.27 Å, with its neighbours 1 W at 2.35, 2 Cu at 2.39 Å", "place": "in the place of the atom that it pushed out", "adatom's_Bader_charge_e": 0.13, "adatom's_Hirshfeld_moment_muB": 0.0, "change_in_the_work_function_eV": 0.24, "atoms_around_the_adatom_A": "W 0.00 0.00 0.00; Si 1.19 0.69 1.90; Cu -1.26 -0.73 -2.06; Cu 0.04 1.50 -2.04; Cu 1.32 -0.72 -2.04; Cu -1.28 -2.21 0.12; Cu -2.56 0.00 0.11; Cu -1.25 2.24 0.11; Cu 1.31 -2.21 0.12; Cu 2.64 -0.01 0.13; Cu 1.31 2.29 0.13; Cu 0.03 -2.87 -1.99; Cu -2.47 1.46 -1.99; Cu 2.53 1.46 -1.99"}, "other site 1": {"energy_over_the_lowest_site_eV": 0.011, "place": "0.2 Å from a bridge", "nearest_neighbours_A": "1 Si at 2.30, 1 Cu at 2.41, 1 Cu at 2.56, 1 Cu at 2.70", "height_over_the_clean_slab's_outermost_atom_A": 1.65, "most_displaced_atom_of_the_slab": "Si, by 0.36 Å", "adatom's_Bader_charge_e": -0.16, "adatom's_Hirshfeld_moment_muB": 2.23, "cell's_moment_muB": 2.02, "change_in_the_work_function_eV": -0.62, "atoms_around_the_adatom_A": "W 0.00 0.00 0.00; Si 1.37 0.22 -1.84; Cu -1.72 0.15 -1.67; Cu -0.26 -2.03 -1.55; Cu -0.20 2.21 -1.53; Cu 2.31 -2.03 -1.62; Cu -0.19 -0.56 -3.68; Cu 2.37 2.39 -1.64; Cu -2.75 -2.08 -1.63; Cu -2.71 2.39 -1.62; Cu 3.68 0.15 -1.66"}}, "clean_surface": {"work_function_eV": {"r²SCAN+rVV10": 4.91, "PBEsol": 4.9, "RPBE": 4.6}, "top_layer's_d_band_centre_from_the_Fermi_level_eV": {"r²SCAN+rVV10": {"Cu": -2.83}}}, "free_atom": {"moment_muB": {"r²SCAN+rVV10": 6.0, "PBEsol": 6.0, "RPBE": 6.0}, "note": "Each is that method's lowest state, while the real atom has 4 unpaired electrons (by ASE's table)."}, "notes_on_the_results": {"doubts": ["The methods give the adatom unlike spins at its lowest site, with 1.9 μB in r²SCAN+rVV10, 0.0 μB in PBEsol and 1.1 μB in RPBE."]}, "run_times": ["r²SCAN+rVV10 relaxation of a bulk metal in the DFT code (1 atoms): 8 s on 8 vCPUs (AMD EPYC).", "r²SCAN+rVV10 relaxation of a clean slab (64 atoms): 401 s on 16 vCPUs (AMD EPYC).", "search for sites and paths on the learned potential PET-MAD-S v1.6.0 (65 atoms): 529 s on 8 vCPUs (AMD EPYC).", "r²SCAN+rVV10 single points that steer the search in the DFT code, 10 runs (65 atoms): 79 to 384 s each on 16 vCPUs (AMD EPYC, AMD EPYC 9755, Intel Xeon 6975P-C).", "search for sites and paths on the learned potential PET-MAD-S v1.6.0, corrected to the DFT points so far (65 atoms): 544 s on 8 vCPUs (AMD EPYC).", "search for sites and paths on the learned potential PET-OMat-S v1.0.0, corrected to the DFT points so far, 3 runs (65 atoms): 283 to 403 s each on 8 vCPUs (AMD EPYC, Intel Xeon).", "r²SCAN+rVV10 points that settle a minimum, and its search for lower states, in the DFT code, 3 runs (65 atoms): 323 to 426 s each on 16 vCPUs (AMD EPYC, Intel Xeon).", "r²SCAN+rVV10 points that settle a saddle, and its search for lower states, in the DFT code, 3 runs (65 atoms): 495 to 3,331 s each on 16 vCPUs (AMD EPYC, Intel Xeon).", "r²SCAN+rVV10 single point of a clean slab, with the search for lower states, in the DFT code (64 atoms): 269 s on 16 vCPUs (AMD EPYC).", "r²SCAN+rVV10 states of a free atom in the DFT code (1 atoms): 31 s on 8 vCPUs (AMD EPYC).", "r²SCAN+rVV10 single points for the adatom's vibrations in the DFT code, 2 runs (65 atoms): 366 to 375 s each on 16 vCPUs (AMD EPYC).", "PBEsol relaxation of a bulk metal in the DFT code (1 atoms): 7 s on 8 vCPUs (AMD EPYC).", "PBEsol relaxation of a clean slab, 2 runs (64 atoms): 18 to 155 s each on 16 vCPUs (AMD EPYC).", "PBEsol single point of a clean slab, with the search for lower states, in the DFT code (64 atoms): 129 s on 16 vCPUs (AMD EPYC).", "PBEsol states of a free atom in the DFT code (1 atoms): 13 s on 8 vCPUs (AMD EPYC).", "PBEsol points that settle a minimum, and its search for lower states, in the DFT code, 2 runs (65 atoms): 443 to 524 s each on 16 vCPUs (AMD EPYC).", "PBEsol points that settle a saddle, and its search for lower states, in the DFT code, 2 runs (65 atoms): 229 to 360 s each on 16 vCPUs (AMD EPYC).", "RPBE relaxation of a bulk metal in the DFT code (1 atoms): 6 s on 8 vCPUs (AMD EPYC).", "RPBE relaxation of a clean slab, 2 runs (64 atoms): 25 to 197 s each on 16 vCPUs (AMD EPYC).", "RPBE single point of a clean slab, with the search for lower states, in the DFT code (64 atoms): 148 s on 16 vCPUs (AMD EPYC).", "RPBE states of a free atom in the DFT code (1 atoms): 13 s on 8 vCPUs (AMD EPYC).", "RPBE points that settle a minimum, and its search for lower states, in the DFT code, 2 runs (65 atoms): 317 to 740 s each on 16 vCPUs (AMD EPYC, Intel Xeon).", "RPBE points that settle a saddle, and its search for lower states, in the DFT code, 2 runs (65 atoms): 268 to 409 s each on 16 vCPUs (AMD EPYC)."]}